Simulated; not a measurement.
{"formula": "Pd2Pt6B", "space_group": "Fm-3m", "property": "electric field gradients and quadrupole couplings", "method": {"name": "r²SCAN", "program": "dft", "known_error": "In our tests on 74 crystals, 83 quadrupole couplings of various elements lay typically 10% from the measured ones, and within 25% four times in five, though small ones can be far off."}, "notes": ["Vzz at other sites: Pd 0 by symmetry, B 0 by symmetry.", "Spin–orbit coupling is left out, which can move the gradients at and beside Pt. In our tests it moved some heavy elements' by next to nothing, and Bi's in Bi₂Se₃ by over half."], "caution": "Some of these results are doubtful; see the notes after them.", "structure": {"cell": {"a": 8.066}, "sites": [["Pd", "8c", 0.25, 0.25, 0.25], ["Pt", "24e", 0.2577, 0, 0], ["B", "4a", 0, 0, 0]], "relaxed_in": "r²SCAN", "starting_structure": "a calculated one from the Alexandria database"}, "values": {"sites": null}, "ground_state": {"method": "r²SCAN", "program": "dft", "energy_above_hull_meV_per_atom": 29, "magnetic_order": "none"}, "notes_on_the_results": {"notes": ["The gradients are for atoms at rest. Vzz is the tensor's principal value of largest size, in 10²¹ V/m², and η its asymmetry. None is given as a value, since a gradient at Pt didn't settle.", "The gradient at Pt didn't settle, since its Vzz of about +0.02 changes by 0.04 on a coarser mesh of k-points.", "At another element's site that isn't called unsure, a coarser mesh of k-points may change the gradient by up to a quarter, or by 0.04 × 10²¹ V/m² where it is small."]}, "run_times": {"this_property": ["r²SCAN single point with electric field gradients, 2 runs (9 atoms, 800 eV cutoff): 23 s (11×11×11 k-mesh) and 42 s (15×15×15 k-mesh) on 4 vCPUs (AMD EPYC)."]}}